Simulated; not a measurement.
{"formula": "C16H11ClN2O4", "space_group": "P-1", "property": "band gap", "method": {"name": "HSE06, without phonons or spin–orbit coupling, but for the values that name the coupling", "program": "dft", "known_error": ""}, "notes": ["HSE06's band edges were sought on its k-mesh, at points where the ground state's bands lie at or near their edges, and where its own levels pointed to a narrower gap. So a place that symmetry doesn't fix is usually taken from those bands, and is only rough.", "Coordinates of k are in the reciprocal axes of the conventional cell."], "values": {"band_gap_eV": 3.09, "gap_type": "indirect", "valence_top_at": "zone-boundary point k = (0.5, 0, 0)", "conduction_bottom_at": "near k = (0.07, 0.28, 0.06)", "least_direct_gap_eV": 3.13, "least_direct_gap_at": "zone-boundary point k = (0, 0, 0.5)", "band_gap_with_spin_orbit_eV": 3.09}, "structure": {"cell": {"a": 6.742, "b": 7.374, "c": 14.15, "alpha": 75.34, "beta": 88.69, "gamma": 80.3}, "sites": [["C", "2i", 0.0975, 0.0835, 0.2226], ["C", "2i", 0.0981, 0.0983, 0.3172], ["C", "2i", 0.1503, 0.9031, 0.2033], ["C", "2i", 0.1543, 0.8772, 0.1079], ["C", "2i", 0.1514, 0.9318, 0.3924], ["C", "2i", 0.2011, 0.7418, 0.2838], ["C", "2i", 0.204, 0.6985, 0.0925], ["C", "2i", 0.2526, 0.5393, 0.1728], ["C", "2i", 0.2525, 0.5595, 0.2668], ["C", "2i", 0.2669, 0.3462, 0.5616], ["C", "2i", 0.281, 0.345, 0.7369], ["C", "2i", 0.3033, 0.24, 0.6669], ["C", "2i", 0.3087, 0.2538, 0.8352], ["C", "2i", 0.3565, 0.0416, 0.6997], ["C", "2i", 0.361, 0.0575, 0.8676], ["C", "2i", 0.3845, 0.9522, 0.7991], ["H", "2i", 0.0556, 0.2075, 0.1621], ["H", "2i", 0.0592, 0.233, 0.3361], ["H", "2i", 0.1189, 1.0026, 0.0477], ["H", "2i", 0.1545, 0.9405, 0.4677], ["H", "2i", 0.2071, 0.6774, 0.0192], ["H", "2i", 0.2437, 0.4982, 0.7139], ["H", "2i", 0.2504, 0.6018, 0.475], ["H", "2i", 0.2911, 0.3998, 0.1591], ["H", "2i", 0.2907, 0.4387, 0.3293], ["H", "2i", 0.3843, -0.0113, 0.9445], ["H", "2i", 0.4234, 0.799, 0.8218], ["O", "2i", 0.2241, 0.2732, 0.4983], ["O", "2i", 0.2373, 0.5406, 0.8762], ["O", "2i", 0.2832, 0.5264, 0.5474], ["O", "2i", 0.3108, 0.2847, 0.9932], ["N", "2i", 0.2009, 0.7609, 0.3771], ["N", "2i", 0.2839, 0.3673, 0.9062], ["Cl", "2i", 0.4, 0.8957, 0.6217]], "relaxed_in": "r²SCAN+rVV10", "starting_structure": "a measured one from the Crystallography Open Database"}, "ground_state": {"method": "r²SCAN+rVV10", "program": "dft", "energy_above_hull_meV_per_atom": 347, "band_gap_eV": 2.34, "magnetic_order": "none"}, "notes_on_the_results": {"notes": ["Spin–orbit coupling doesn't change the gap in r²SCAN on this structure, and so is taken not to change HSE06's.", "The remaining notes are on the crystal's structure and ground state.", "Its volume ends 5% smaller than in the measured structure from which it began. The calculation leaves out thermal and zero-point expansion."]}, "run_times": {"this_property": ["HSE06 single point with band energies (68 atoms, 18 k-points, bands at 8 k-points): 82 s on 32 vCPUs (Intel Xeon).", "r²SCAN single point, 2 runs (68 atoms): 7 s (18 k-points) and 19 s (72 k-points) on 16 vCPUs (AMD EPYC).", "r²SCAN single point with band energies, 3 runs (68 atoms, 18 k-points): from 8 s (bands at 15 k-points) to 40 s (bands at 83 k-points) on 16 vCPUs, summing to 67 s.", "r²SCAN+SOC single point with band energies (68 atoms, 18 k-points, with a search for the band edges over many further k-points): 25 s on 16 vCPUs (AMD EPYC).", "Together these used 75 vCPU-minutes.", "Of these, the runs added for a study of the band edges with spin–orbit coupling (methods run: r²SCAN, r²SCAN+SOC) used 31 vCPU-minutes.", "A calculation may also rest on runs that weren't added for it."]}}